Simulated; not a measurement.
{"formula": "YCuOSe", "space_group": "P4/nmm", "property": "point defect", "of": {"defect": "N on Se's site"}, "method": {"name": "HSE06 supercell at one k-point, with the atoms held where r²SCAN left them after a search in PBEsol, and corrected for its size", "program": "VASP 6.6.1, with our DFT code for the band gap and the permittivities, and pydefect 0.10.1 for the correction"}, "notes": ["Charges from +1 to −1 were calculated, in a supercell of 64 atoms whose images lie 11.0 Å apart. There, at one mean-value k-point, away from Γ, VASP relaxed eleven defect structures with PBEsol, and then, with r²SCAN, the best at each charge that the defect held. A relaxation stops, often at its first step in the second functional, once it is predicted to gain under 4 meV more in the first or 8 meV in the second, and that gain is counted. One that runs out of steps may have up to 50 meV left. The size correction (after Kumagai and Oba) uses a static permittivity of 14 to 21 by axis.", "Each charge's spin was chosen at a k-point that splits degenerate levels, and in PBEsol unless another came close there, so a higher one may be the true one. Only the nearest neighbours are listed, so longer bonds may be left out.", "The remaining notes are on the crystal's structure and ground state.", "r²SCAN puts Cu's and Ag's filled d levels too high, so such a compound's gap is typically 0.6 to 1.1 eV too narrow, and can close."], "caution": "Some of these results are doubtful; see the notes after them.", "structure": {"origin_choice": 2, "cell": {"a": 3.872, "c": 8.737}, "sites": [["Y", "2c", 0.25, 0.25, 0.3723], ["Cu", "2a", 0.75, 0.25, 0], ["O", "2b", 0.75, 0.25, 0.5], ["Se", "2c", 0.25, 0.25, 0.8185]], "relaxed_in": "r²SCAN", "starting_structure": "a calculated one from the Materials Cloud three-dimensional crystals database, as copied in the data set Massive Atomic Diversity"}, "values": {"host_band_gap_eV": 2.43, "stable_charges": null, "transition_levels": null}, "ground_state": {"method": "r²SCAN", "program": "our DFT code", "energy_above_hull_meV_per_atom": 13, "magnetic_order": "none"}, "notes_on_the_results": {"notes": ["VASP then ran HSE06 on two of the defect's structures and on the perfect cell, with the atoms held. Those are the states that were stable in r²SCAN or might become so, and the hybrid hasn't tested any other charge. The valence-band top is the perfect cell's highest level, moved by r²SCAN's step from its k-point to the true top, and the gap of 2.4 eV is HSE06's by our DFT code.", "A charge of +1 isn't counted, since its last carriers are probably the band's own, which only so small a cell holds near the defect.", "As the Fermi level rises through the gap, the defect's charge seems to go from +1 to −1. (+1/−1) isn't settled: at a charge of 0, the search for a trapped hole found only one that has at most a quarter of its orbital on any one atom, and whose depth this method can't give. Such a carrier can still be a small polaron that one atom shares with its neighbours. By r²SCAN or r²SCAN+rVV10, with the self-interaction taken out, most that we examined had over two thirds of their orbital on seven atoms. The charge of +1 may not be stable at all, since the state at a charge of 0 may lie lower.", "Counting from the valence-band top, the study from r²SCAN's energies, in the same gap, has (+1/−1) unsettled at 0.25 eV. Not all of that study's levels are settled.", "At a charge of −1, it has 3 Cu at 1.89 to 2.03 Å and 2 Y at 2.46 to 2.67 Å, where Se had 4 Cu at 2.50 Å and 4 Y at 3.20 Å (of which 2 Y are now 3.56 to 3.74 Å away and 1 Cu is now 3.42 Å away), and lies 0.8 Å off the site, and 2 Cu atoms have moved 1.0 to 1.1 Å towards the defect's site. At a charge of +1, with two unpaired electrons and 31% of the atoms' spin on one N, it has 4 Cu at 1.91 to 1.94 Å, where Se had 4 Cu at 2.50 Å and 4 Y at 3.20 Å (of which 4 Y are now 3.50 to 3.57 Å away), and lies 0.5 Å off the site.", "At a charge of +1 a carrier has a wide orbital, which in so small a cell gains up to 0.12 eV too much by exchange with itself, so it may be bound that much less.", "These further numbers aren't settled. By HSE06's own states, at +1 and −1, (+1/−1) lies 0.33 eV above the valence-band top. The energy of a hole in a wide orbital depends on the cell. At its one k-point, the perfect crystal's highest filled level lies 0.08 eV below the valence-band top, and the hole gains up to 0.12 eV by exchange with itself.", "HSE06 often makes so wide a gap too narrow, by a few tenths of an eV or, in the widest, by over 2 eV, so levels may lie further from one edge or both than is given, and one just inside the true gap may be missed."], "on_the_method": {"known_error": "Only two deep acceptors' levels were checked, which were 0.06 and 0.13 eV deeper than measured."}}, "run_times": {"this_property": ["Our DFT code, r²SCAN single point (8 atoms, 72 k-points): 7 s on 4 vCPUs (AMD EPYC).", "Our DFT code, HSE06 single point with band energies (8 atoms, 72 k-points, bands at 1 k-point): 24 s on 16 vCPUs (AMD EPYC).", "Our DFT code, r²SCAN single point with band energies (8 atoms, 128 k-points, bands at 4 k-points): 8 s on 4 vCPUs (AMD EPYC).", "Our DFT code, r²SCAN DFPT Γ-point phonons, permittivity and Born charges with their ground state (8 atoms, 100 k-points, further k-points of its own for the field's response): 24 s on 16 vCPUs (AMD EPYC).", "pydefect, finite-size charge corrections, 16 runs: 2 to 4 s each on 4 vCPUs (AMD EPYC), summing to 35 s.", "Its runs, timed or not, include those on the perfect crystal, and the semilocal search for the defect's structures."]}}